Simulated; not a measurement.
{"formula": "BaYInO4", "space_group": "P2_1/c", "property": "band gap under pressure", "method": {"name": "r²SCAN, from cells of slightly less and more volume with the shape and atoms relaxed, at 0 K", "program": "dft", "known_error": "In our tests of r²SCAN on nine mostly stiff crystals without moments, the gap's dE/d ln V was on average 1.0 eV from the measured one and its dE/dP 7 meV per GPa, though a soft crystal's error per GPa can be many times that."}, "notes": ["The remaining notes are on the crystal's structure and ground state.", "The gap in r²SCAN is typically 20 to 30% too narrow, by our tests."], "values": {"gap_slope_with_pressure_meV_per_GPa": 62.3, "gap_slope_with_log_volume_eV": -7.81, "least_direct_gap_slope_with_log_volume_eV": -7.81, "hydrostatic_bulk_modulus_GPa": 125}, "structure": {"cell": {"a": 8.974, "b": 5.966, "c": 8.287, "beta": 104.37}, "sites": [["Ba", "4e", 0.1497, 0.2481, 0.0376], ["Y", "4e", 0.4596, 0.744, 0.5991], ["In", "4e", 0.1747, 0.7389, 0.2951], ["O", "4e", 0.0168, 0.0113, 0.2316], ["O", "4e", 0.1991, 0.6876, 0.0521], ["O", "4e", 0.3438, 0.0274, 0.8952], ["O", "4e", 0.4109, 0.567, 0.8298]], "relaxed_in": "r²SCAN", "starting_structure": "a guess, made by putting other elements into another crystal's structure, and relaxing or resizing it with learned potentials"}, "ground_state": {"method": "r²SCAN", "program": "dft", "energy_above_hull_meV_per_atom": 0, "band_gap_eV": 3.29, "magnetic_order": "none"}, "notes_on_the_results": {"notes": ["With 2% less and more volume (steps of 0.02 in ln V), and the shape and atoms relaxed, the pressure changes by +2.62 and −2.40 GPa, which is a bulk modulus of 125 GPa. Each 1% of volume changes a by 0.31%, b by 0.31% and c by 0.36%, and the angles too.", "The r²SCAN gap changes by +157 meV when squeezed and by −156 meV when stretched, so dE/d ln V is −7.81 eV and dE/dP is 62.3 meV per GPa.", "The gap stays direct, so the least direct gap has nearly the same slope."]}, "run_times": {"this_property": ["r²SCAN relaxation in a fixed cell, 7 runs (28 atoms, 100 k-points): from 32 s (3 steps) to 72 s (5 steps) on 16 vCPUs (Intel Xeon), summing to 5.9 min.", "r²SCAN single point with band energies, 3 runs (28 atoms, 24 k-points): from 19 s (bands at 34 k-points) to 24 s (bands at 36 k-points) on 16 vCPUs (Intel Xeon), summing to 66 s.", "Together these used 1.9 vCPU-hours."]}}